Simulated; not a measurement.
{"material": "amorphous In₆₆Sn₂₀Mg₁₄ oxide", "family": "amorphous oxide semiconductors", "design": {"base": "In", "second": "Mg", "second_percent": 14, "third": "Sn", "third_percent": 20, "fourth": null, "fourth_percent": 0}, "nominal_atomic_percent": {"In": 26.09, "Mg": 5.53, "O": 60.47, "Sn": 7.91}, "method": "One cell of this glass, which learned potentials quenched from the melt and DFT then relaxed. One cell's values scatter about the glass's. Springs kept the hot anions from pairing. So fast a quench leaves more disorder than a real glass has, and the composition may really crystallise or unmix. VASP then calculated the cells in r²SCAN+rVV10 at one k-point, without spin. A cell counts as relaxed if no force is over 0.15 eV/Å. A learned potential proposes how the ions follow a strain or a field, and directions in which it slides are pinned. That can leave one cell's modulus a fifth too high. The moduli are Voigt's averages, an upper bound. Neighbours are counted within 1.32 times the cation's usual distance to its three nearest anions, and their means are over the cations. The mean bond length averages each kind of bond's median. The formation energy is from the elements' crystals and molecules, whose runs had their own cutoff and k-meshes, with no correction. The electrons' responses are plain r²SCAN's. The spectrum is of independent electrons on a finer mesh, with the empty bands raised by HSE06's shift. Tauc's line is fitted where α is 30,000 to 200,000 per cm, and no gap is given where it ends well below the cells' lowest transitions. The index is at 633 nm, from ε∞ in a finite field, with that spectrum's dispersion.", "check_against_measurements": {"summary": "Against measurements on dense films and bulk glasses of oxides and oxynitrides, this method's mean error, and its root-mean-square error in a change, were: density 1% low and 5% (45 cases); Young's modulus 18% low and 21% (29 cases); index 1% high and 3% (34 cases); dielectric constant κ 3% low and 37% (76 cases); Tauc gap 13% low and 23% (31 cases, and 1 with no value). Over amorphous materials of all sorts, they were 1% high and 2% for 50 bond lengths, and 1% high and 13% for 53 coordination numbers. No formation energy or thermal conductivity was compared.", "properties": {"density": {"bar": "met", "least_change_taken_as_resolved": "12%"}, "Young's modulus": {"bar": "missed, with an error in a change of 21% (23% among films), against a bar of 11% and 64% for predicting no change", "least_change_taken_as_resolved": "26%"}, "refractive index": {"bar": "missed, with an error in a change of 4.1% among films, against a bar of 3.5% and 19% for predicting no change", "least_change_taken_as_resolved": "7%"}, "dielectric constant κ": {"bar": "missed, with an error in a change of 37% (45% among films), against a bar of 15% and 90% for predicting no change", "least_change_taken_as_resolved": "57%"}, "mean bond length": {"bar": "missed, with an error in a change of 2.7% among films, against a bar of 2% and 22% for predicting no change", "least_change_taken_as_resolved": "4%"}, "mean coordination number": {"bar": "missed, with an error in a change of 13% (15% among films), against a bar of 10% and 69% for predicting no change", "least_change_taken_as_resolved": "17%"}}}, "atoms_in_the_cell": {"In": 26, "Mg": 5, "O": 60, "Sn": 8}, "density_g_per_cm3": 6.547, "youngs_modulus_gpa": 107.161, "mean_coordination": 5.641, "mean_bond_length_angstrom": 2.13, "formation_energy_ev_per_atom": -1.899, "bulk_modulus_gpa": 116.788, "shear_modulus_gpa": 39.776, "failures": [], "structure_from_the_learned_potential": {"cubic_cell_side_angstrom": 10.859, "positions_angstrom": {"In": [[10.508, 7.621, 0.929], [6.169, 5.834, 3.637], [2.726, 6.971, 10.383], [8.504, 10.278, 0.517], [10.673, 2.927, 6.614], [8.315, 0.608, 6.825], [5.635, 5.498, 0.371], [8.227, 8.124, 8.966], [0.668, 6.88, 7.497], [1.306, 9.278, 3.071], [2.935, 10.216, 0.205], [9.41, 0.989, 3.665], [3.657, 2.993, 0.811], [2.919, 6.146, 2.554], [2.172, 1.085, 4.935], [6.036, 3.487, 8.19], [3.511, 7.31, 5.413], [8.844, 5.152, 9.681], [0.101, 5.961, 4.299], [1.32, 3.976, 9.336], [6.14, 8.301, 0.813], [6.181, 0.383, 9.141], [5.758, 2.565, 3.976], [8.42, 6.137, 6.437], [5.391, 6.554, 8.061], [10.379, 9.43, 5.946]], "Mg": [[2.989, 9.398, 7.994], [6.72, 8.933, 5.822], [8.532, 3.736, 4.347], [4.925, 0.649, 6.239], [9.086, 2.228, 9.593]], "O": [[9.981, 0.707, 10.405], [7.618, 1.885, 8.355], [1.31, 2.961, 5.055], [4.018, 5.468, 4.379], [10.468, 0.885, 7.408], [3.974, 2.476, 5.201], [7.605, 7.172, 4.495], [9.406, 4.953, 3.092], [5.155, 6.882, 2.098], [4.425, 9.489, 1.396], [1.531, 0.645, 9.544], [9.333, 10.306, 2.381], [4.969, 1.827, 7.803], [10.604, 2.149, 2.356], [2.199, 8.846, 9.699], [5.207, 2.32, 1.984], [6.438, 10.499, 7.07], [3.851, 7.8, 7.338], [1.958, 3.028, 7.483], [7.787, 2.286, 3.005], [0.395, 10.699, 4.516], [4.504, 4.776, 7.266], [2.989, 10.484, 3.705], [3.004, 0.228, 6.789], [3.495, 5.083, 0.797], [6.978, 9.45, 10.066], [7.229, 1.079, 0.107], [0.894, 3.218, 0.349], [9.741, 4.679, 5.731], [0.971, 9.049, 7.453], [10.407, 5.675, 0.23], [8.817, 3.485, 0.276], [7.316, 6.554, 10.209], [7.022, 7.592, 7.231], [9.147, 9.659, 7.783], [10.411, 7.892, 3.107], [1.196, 4.97, 2.801], [9.58, 6.601, 8.288], [9.954, 8.912, 10.169], [10.283, 7.343, 5.798], [5.693, 0.539, 4.466], [2.659, 1.247, 1.22], [10.186, 3.622, 8.635], [4.128, 10.776, 9.348], [0.968, 10.12, 1.211], [1.785, 7.495, 1.295], [3.214, 3.034, 9.687], [8.374, 8.056, 1.308], [8.481, 9.816, 5.013], [1.743, 5.916, 8.944], [4.781, 7.061, 10.035], [6.698, 4.22, 4.87], [9.019, 2.03, 5.42], [5.93, 3.592, 10.355], [6.684, 4.655, 1.946], [5.053, 8.611, 4.781], [2.109, 7.598, 3.978], [7.331, 5.023, 7.982], [1.78, 5.753, 5.994], [6.72, 9.482, 2.576]], "Sn": [[0.007, 10.286, 8.891], [7.057, 2.811, 1.15], [3.061, 1.506, 8.431], [4.904, 9.975, 3.305], [0.688, 1.236, 0.822], [3.005, 4.112, 5.924], [10.5, 4.178, 1.652], [8.465, 8.62, 3.262]]}}, "structure_relaxed_by_dft": {"cubic_cell_side_angstrom": 10.836, "positions_angstrom": {"In": [[10.472, 7.624, 0.913], [6.185, 5.781, 3.596], [2.699, 7.034, 10.378], [8.433, 10.292, 0.517], [10.699, 2.964, 6.593], [8.305, 0.63, 6.842], [5.569, 5.459, 0.358], [8.235, 8.138, 8.913], [0.678, 6.87, 7.487], [1.304, 9.22, 3.067], [2.911, 10.219, 0.219], [9.358, 0.944, 3.652], [3.44, 3.026, 0.935], [2.933, 6.153, 2.554], [2.177, 1.058, 4.919], [6.077, 3.485, 8.132], [3.515, 7.239, 5.451], [8.807, 5.14, 9.645], [0.145, 5.918, 4.274], [1.396, 4.013, 9.334], [6.104, 8.258, 0.757], [6.152, 0.409, 9.148], [5.765, 2.517, 3.944], [8.426, 6.12, 6.392], [5.444, 6.57, 8.111], [10.338, 9.342, 5.874]], "Mg": [[2.989, 9.387, 7.969], [6.696, 8.935, 5.813], [8.542, 3.704, 4.328], [4.915, 0.676, 6.22], [9.299, 2.218, 9.37]], "O": [[9.929, 0.702, 10.427], [7.622, 1.885, 8.394], [1.348, 2.946, 5.038], [4.02, 5.41, 4.378], [10.346, 1.09, 7.674], [4.007, 2.436, 5.2], [7.598, 7.116, 4.474], [9.407, 4.935, 3.077], [5.108, 6.839, 2.108], [4.384, 9.43, 1.384], [1.524, 0.693, 9.576], [9.297, 10.246, 2.357], [4.971, 1.832, 7.8], [10.558, 2.144, 2.373], [2.085, 8.887, 9.657], [5.152, 2.541, 1.97], [6.43, 10.498, 7.057], [3.89, 7.795, 7.36], [2.018, 3.04, 7.481], [7.759, 2.268, 2.97], [0.382, 10.675, 4.515], [4.544, 4.802, 7.257], [2.979, 10.401, 3.723], [2.991, 0.242, 6.791], [3.436, 5.11, 0.752], [6.966, 9.436, 10.005], [7.027, 1.012, 0.219], [0.944, 3.197, 0.363], [9.75, 4.652, 5.686], [0.984, 9.059, 7.381], [10.383, 5.672, 0.217], [8.862, 3.412, 0.206], [7.219, 6.546, 10.076], [7.031, 7.592, 7.195], [9.187, 9.666, 7.709], [10.385, 7.856, 3.1], [1.233, 4.925, 2.759], [9.575, 6.618, 8.271], [9.919, 8.903, 10.132], [10.277, 7.284, 5.772], [5.676, 0.487, 4.436], [2.605, 1.217, 1.343], [10.261, 3.761, 8.585], [4.105, 10.732, 9.334], [0.941, 10.071, 1.213], [1.77, 7.515, 1.324], [3.261, 3.015, 9.735], [8.329, 7.981, 1.268], [8.444, 9.776, 4.968], [1.785, 5.952, 8.932], [4.746, 7.13, 10.061], [6.705, 4.18, 4.846], [9.035, 1.998, 5.412], [6.031, 3.648, 10.258], [6.808, 4.724, 1.856], [5.047, 8.532, 4.776], [2.096, 7.546, 4.016], [7.411, 4.977, 7.89], [1.798, 5.71, 6.014], [6.686, 9.411, 2.541]], "Sn": [[0.052, 10.25, 8.895], [7.054, 2.833, 1.089], [3.073, 1.517, 8.445], [4.882, 9.881, 3.297], [0.642, 1.21, 0.855], [3.056, 4.092, 5.915], [10.469, 4.162, 1.62], [8.425, 8.551, 3.225]]}}, "run_times": ["melt and quench on the learned potential PET-MAD-S 1.6 (with VASP's single points, to correct its pressure), 6 runs (99 to 101 atoms): 2,146 to 4,281 s each on 16 vCPUs (AMD EPYC).", "r²SCAN+rVV10 relaxation in VASP, 6 runs (99 to 101 atoms): 494 to 6,012 s each on 16 vCPUs (AMD EPYC, Intel Xeon).", "r²SCAN response to a field in VASP, 4 runs (99 to 101 atoms): 1,132 to 3,253 s each on 16 vCPUs (AMD EPYC, Intel Xeon).", "r²SCAN+rVV10 force constants in VASP, 4 runs (99 to 101 atoms): 687 to 1,216 s each on 16 vCPUs (AMD EPYC, Intel Xeon).", "r²SCAN+rVV10 elastic constants in VASP, 6 runs (99 to 101 atoms): 1,236 to 2,876 s each on 16 vCPUs (AMD EPYC, Intel Xeon).", "HSE06 levels in VASP, 4 runs (99 to 101 atoms): 270 to 360 s each on 16 vCPUs (AMD EPYC).", "r²SCAN optical spectrum in VASP, 4 runs (99 to 101 atoms): 1,181 to 1,914 s each on 16 vCPUs (AMD EPYC, Intel Xeon)."]}